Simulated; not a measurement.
{"series": "Quadrupole couplings: added H atoms in amorphous In–Ga–Zn oxides in which Zn is 1/6 of the cations", "what_changes": "how much of the rest is Ga, in place of In, and the rate of cooling where the members' names differ in it", "about": "These values are gathered from the members' own records, and the series may have further members that aren't given here. A pair of members is compared in the methods that have both. The methods disagree on it if two put it in opposite orders, each by more than any stated margin, and it's otherwise too close to tell if one is within that margin. Signs are counted likewise. A percentage is null where the mean size is within the margin. Agreement between methods doesn't show that they're right.", "quantities": [{"quantity": "the mean over a film of the size of ²H's C_Q at a hydroxyl's H at charge +1, in MHz", "methods_and_checks": ["Plane-wave PAW DFT in VASP 6.6.1, with the potentials In_d, Ga_d_GW, Zn, O and H, at 450 eV, in a periodic amorphous cell of about 72 metal atoms, made self-consistent at the one k-point (¼, ¼, ¼). Each run begins with a rough one in PBEsol, which in a charged cell gives a BRMIX warning, as it starts from neutral atoms. Every run is a single point at a structure that r²SCAN relaxed in our DFT code, in a cell that a learned potential had quenched. A defect's structure is a minimum from a search about one site. It needn't be the lowest there, nor its charge the stable one. The cell has one defect for about 100 O, and a uniform background cancels any charge. Its O are matched to the perfect film's by the least movement, which also names any vacant site, and a distance from the defect is from the nearest of that site and its H. r²SCAN and LAK are meta-GGAs, and HSE06 is a screened hybrid. A quadrupole coupling, as NMR sees it, is C_Q = eQV_zz/h, where V_zz is the largest principal value in size of the electric field gradient at the nucleus, with the atoms at rest and no spin. η is that tensor's asymmetry, from 0 to 1, and near 1 the sign of C_Q means little. Q is 2.85783 for ²H, −25.58 for ¹⁷O, 772 for ¹¹⁵In, 107 for ⁷¹Ga and 122 for ⁶⁷Zn, in mb (Pyykkö, Mol. Phys. 116, 1328, 2018), the last good to 8%. The cores are frozen, so their polarisation is left out. The atoms described are any H, any hydroxyl's O, the nearest metal to any H on metal and, where electrons are trapped, the nearby metal or pair of metals whose spheres gain most s electrons in r²SCAN. Beside an H, those must also match the metals that hold the electrons in our DFT code. If that leaves no O or no metal, the most changed one is added, which is that within 4 Å whose 1s level the defect moves most, up or down. In, Ga and Zn count as bonded to O within 2.65, 2.35 and 2.5 Å, and to H within 2.45, 2.2 and 2.25, and H to O within 1.3. Against PySCF's r²SCAN with all electrons in 11 small molecules, the gradients at In, Ga and Zn were on average 10 to 12% too small with the usual potentials, and 2 to 4% with semicore ones, which free the next s and p shells. With either they were about 4% too small at O, and 3% too large at H. In four cells of amorphous InGaZnO₄, semicore potentials raised In's by 10%, Ga's by 9% and Zn's by 4%. No value here is corrected for that. In five defects' cells with the usual potentials, a cutoff of 600 eV or four k-points moved an element's in r²SCAN by under 1% on average. No larger cell was tried, and no second code has repeated a film. Against seven measured couplings of Zn, Ga and O in crystalline oxides and hydroxides, r²SCAN's median miss was 20%, which misses our bar of 15%, LAK's 20% and HSE06's 18%. r²SCAN's were 20 to 26% too small at three Ga, 43% at the one Zn, and up to 17% too large at three O. With semicore potentials, which we tried afterwards, its median miss was 18%. We found none at In or H, or in a film. Sites with no such form, which can be most of them, give no value. Two sites that lead to one form count once, and a quantity is over those that have it in all its methods. The methods share their atoms, so they can agree on a difference that is only the sample's scatter."], "members": [{"member": "In:Ga:Zn = 5:0:1, cooled at 30 K/ps", "note": "Over 28 values, with a standard error of about 0.009. In 3, the form lies over another that a wider search found at its site. In 2, the form leaves a lasting rearrangement of the film.", "r²SCAN": 0.229, "LAK": 0.228, "HSE06": 0.23}, {"member": "In:Ga:Zn = 4:1:1, cooled at 10 K/ps", "note": "Over 30 values, with a standard error of about 0.009. In 8, the form leaves a lasting rearrangement of the film. In 3, the form relaxes to another structure in HSE06. In 6, the form lies over another that a wider search found at its site.", "r²SCAN": 0.232, "LAK": 0.23, "HSE06": 0.233}, {"member": "In:Ga:Zn = 3:2:1, cooled at 10 K/ps", "note": "Over 32 values, with a standard error of about 0.007. In 4, the form leaves a lasting rearrangement of the film. In 1, the form lies over another that a wider search found at its site.", "r²SCAN": 0.233, "LAK": 0.232, "HSE06": 0.234}, {"member": "In:Ga:Zn = 2:3:1, cooled at 10 K/ps", "note": "Over 34 values, with a standard error of about 0.007. In 9, the form leaves a lasting rearrangement of the film. In 4, the form lies over another that a wider search found at its site. In 1, the form relaxes to another structure in HSE06.", "r²SCAN": 0.239, "LAK": 0.238, "HSE06": 0.24}, {"member": "In:Ga:Zn = 1:4:1, cooled at 10 K/ps", "note": "Over 32 values, with a standard error of about 0.009. In 5, the form leaves a lasting rearrangement of the film. In 2, the form lies over another that a wider search found at its site.", "r²SCAN": 0.245, "LAK": 0.244, "HSE06": 0.246}, {"member": "In:Ga:Zn = 0:5:1, cooled at 10 K/ps", "note": "Over 33 values, with a standard error of about 0.009. In 8, the form leaves a lasting rearrangement of the film. In 4, the form lies over another that a wider search found at its site.", "r²SCAN": 0.233, "LAK": 0.232, "HSE06": 0.234}], "agreement": {"margin": 0.013, "all methods": {"on_each_member's_sign": {"agree": 6, "disagree": 0}, "on_each_pair's_order": {"agree": 1, "disagree": 0, "too_close_to_tell": 14}}, "LAK against r²SCAN": {"on_each_member's_sign": {"agree": 6, "disagree": 0}, "on_each_pair's_order": {"agree": 1, "disagree": 0, "too_close_to_tell": 14}, "mean_difference": -0.00117, "mean_absolute_difference_as_percent_of_the_mean_size": 0.5, "mean_absolute_difference_in_changes_between_members_as_percent_of_their_mean_size": null}, "HSE06 against r²SCAN": {"on_each_member's_sign": {"agree": 6, "disagree": 0}, "on_each_pair's_order": {"agree": 1, "disagree": 0, "too_close_to_tell": 14}, "mean_difference": 0.001, "mean_absolute_difference_as_percent_of_the_mean_size": 0.4, "mean_absolute_difference_in_changes_between_members_as_percent_of_their_mean_size": null}}}, {"quantity": "the mean over a film of the size of ²H's C_Q at a hydroxyl's H at charge −1 (with two electrons trapped on metals), in MHz", "methods_and_checks": ["Plane-wave PAW DFT in VASP 6.6.1, with the potentials In_d, Ga_d_GW, Zn, O and H, at 450 eV, in a periodic amorphous cell of about 72 metal atoms, made self-consistent at the one k-point (¼, ¼, ¼). Each run begins with a rough one in PBEsol, which in a charged cell gives a BRMIX warning, as it starts from neutral atoms. Every run is a single point at a structure that r²SCAN relaxed in our DFT code, in a cell that a learned potential had quenched. A defect's structure is a minimum from a search about one site. It needn't be the lowest there, nor its charge the stable one. The cell has one defect for about 100 O, and a uniform background cancels any charge. Its O are matched to the perfect film's by the least movement, which also names any vacant site, and a distance from the defect is from the nearest of that site and its H. r²SCAN and LAK are meta-GGAs, and HSE06 is a screened hybrid. A quadrupole coupling, as NMR sees it, is C_Q = eQV_zz/h, where V_zz is the largest principal value in size of the electric field gradient at the nucleus, with the atoms at rest and no spin. η is that tensor's asymmetry, from 0 to 1, and near 1 the sign of C_Q means little. Q is 2.85783 for ²H, −25.58 for ¹⁷O, 772 for ¹¹⁵In, 107 for ⁷¹Ga and 122 for ⁶⁷Zn, in mb (Pyykkö, Mol. Phys. 116, 1328, 2018), the last good to 8%. The cores are frozen, so their polarisation is left out. The atoms described are any H, any hydroxyl's O, the nearest metal to any H on metal and, where electrons are trapped, the nearby metal or pair of metals whose spheres gain most s electrons in r²SCAN. Beside an H, those must also match the metals that hold the electrons in our DFT code. If that leaves no O or no metal, the most changed one is added, which is that within 4 Å whose 1s level the defect moves most, up or down. In, Ga and Zn count as bonded to O within 2.65, 2.35 and 2.5 Å, and to H within 2.45, 2.2 and 2.25, and H to O within 1.3. Against PySCF's r²SCAN with all electrons in 11 small molecules, the gradients at In, Ga and Zn were on average 10 to 12% too small with the usual potentials, and 2 to 4% with semicore ones, which free the next s and p shells. With either they were about 4% too small at O, and 3% too large at H. In four cells of amorphous InGaZnO₄, semicore potentials raised In's by 10%, Ga's by 9% and Zn's by 4%. No value here is corrected for that. In five defects' cells with the usual potentials, a cutoff of 600 eV or four k-points moved an element's in r²SCAN by under 1% on average. No larger cell was tried, and no second code has repeated a film. Against seven measured couplings of Zn, Ga and O in crystalline oxides and hydroxides, r²SCAN's median miss was 20%, which misses our bar of 15%, LAK's 20% and HSE06's 18%. r²SCAN's were 20 to 26% too small at three Ga, 43% at the one Zn, and up to 17% too large at three O. With semicore potentials, which we tried afterwards, its median miss was 18%. We found none at In or H, or in a film. Sites with no such form, which can be most of them, give no value. Two sites that lead to one form count once, and a quantity is over those that have it in all its methods. The methods share their atoms, so they can agree on a difference that is only the sample's scatter."], "members": [{"member": "In:Ga:Zn = 5:0:1, cooled at 30 K/ps", "note": "Over 29 values, with a standard error of about 0.010. In 25, the form is shallow in r²SCAN, and may ionise in a larger cell. In 21, the form leaves a lasting rearrangement of the film. In 29, the form is of a sort that in HSE06 is almost never as stable as charge +1, except in Ga-rich films with no In. In 3, the form lies over another that a wider search found at its site. In 4, the form relaxes to another structure in HSE06.", "r²SCAN": 0.214, "LAK": 0.212, "HSE06": 0.215}, {"member": "In:Ga:Zn = 4:1:1, cooled at 10 K/ps", "note": "Over 30 values, with a standard error of about 0.009. In 15, the form is shallow in r²SCAN, and may ionise in a larger cell. In 30, the form is of a sort that in HSE06 is almost never as stable as charge +1, except in Ga-rich films with no In. In 16, the form leaves a lasting rearrangement of the film. In 4, the form lies over another that a wider search found at its site. In 3, the form relaxes to another structure in HSE06.", "r²SCAN": 0.242, "LAK": 0.241, "HSE06": 0.244}, {"member": "In:Ga:Zn = 3:2:1, cooled at 10 K/ps", "note": "Over 32 values, with a standard error of about 0.009. In 32, the form is of a sort that in HSE06 is almost never as stable as charge +1, except in Ga-rich films with no In. In 13, the form leaves a lasting rearrangement of the film. In 21, the form is shallow in r²SCAN, and may ionise in a larger cell. In 13, the form lies over another that a wider search found at its site. In 1, the form relaxes to another structure in HSE06.", "r²SCAN": 0.237, "LAK": 0.236, "HSE06": 0.239}, {"member": "In:Ga:Zn = 2:3:1, cooled at 10 K/ps", "note": "Over 34 values, with a standard error of about 0.009. In 14, the form is shallow in r²SCAN, and may ionise in a larger cell. In 7, the form lies over another that a wider search found at its site. In 34, the form is of a sort that in HSE06 is almost never as stable as charge +1, except in Ga-rich films with no In. In 14, the form leaves a lasting rearrangement of the film. In 2, the form relaxes to another structure in HSE06.", "r²SCAN": 0.223, "LAK": 0.221, "HSE06": 0.224}, {"member": "In:Ga:Zn = 1:4:1, cooled at 10 K/ps", "note": "Over 34 values, with a standard error of about 0.009. In 18, the form leaves a lasting rearrangement of the film. In 34, the form is of a sort that in HSE06 is almost never as stable as charge +1, except in Ga-rich films with no In. In 6, the form is shallow in r²SCAN, and may ionise in a larger cell. In 5, the form lies over another that a wider search found at its site. In 1, the form relaxes to another structure in HSE06.", "r²SCAN": 0.237, "LAK": 0.235, "HSE06": 0.238}, {"member": "In:Ga:Zn = 0:5:1, cooled at 10 K/ps", "note": "Over 36 values, with a standard error of about 0.009. In 20, the form leaves a lasting rearrangement of the film. In 36, the form is of a sort that in HSE06 is almost never as stable as charge +1, except in Ga-rich films with no In. In 5, the form lies over another that a wider search found at its site. In 1, the form is shallow in r²SCAN, and may ionise in a larger cell. In 1, the form relaxes to another structure in HSE06.", "r²SCAN": 0.247, "LAK": 0.246, "HSE06": 0.248}], "agreement": {"margin": 0.014, "all methods": {"on_each_member's_sign": {"agree": 6, "disagree": 0}, "on_each_pair's_order": {"agree": 6, "disagree": 0, "too_close_to_tell": 9}}, "LAK against r²SCAN": {"on_each_member's_sign": {"agree": 6, "disagree": 0}, "on_each_pair's_order": {"agree": 6, "disagree": 0, "too_close_to_tell": 9}, "mean_difference": -0.0015, "mean_absolute_difference_as_percent_of_the_mean_size": 0.6, "mean_absolute_difference_in_changes_between_members_as_percent_of_their_mean_size": 4.1}, "HSE06 against r²SCAN": {"on_each_member's_sign": {"agree": 6, "disagree": 0}, "on_each_pair's_order": {"agree": 6, "disagree": 0, "too_close_to_tell": 9}, "mean_difference": 0.00133, "mean_absolute_difference_as_percent_of_the_mean_size": 0.6, "mean_absolute_difference_in_changes_between_members_as_percent_of_their_mean_size": 3.6}}}, {"quantity": "the mean over a film of the size of ²H's C_Q at an H on metal at charge −1, in MHz", "methods_and_checks": ["Plane-wave PAW DFT in VASP 6.6.1, with the potentials In_d, Ga_d_GW, Zn, O and H, at 450 eV, in a periodic amorphous cell of about 72 metal atoms, made self-consistent at the one k-point (¼, ¼, ¼). Each run begins with a rough one in PBEsol, which in a charged cell gives a BRMIX warning, as it starts from neutral atoms. Every run is a single point at a structure that r²SCAN relaxed in our DFT code, in a cell that a learned potential had quenched. A defect's structure is a minimum from a search about one site. It needn't be the lowest there, nor its charge the stable one. The cell has one defect for about 100 O, and a uniform background cancels any charge. Its O are matched to the perfect film's by the least movement, which also names any vacant site, and a distance from the defect is from the nearest of that site and its H. r²SCAN and LAK are meta-GGAs, and HSE06 is a screened hybrid. A quadrupole coupling, as NMR sees it, is C_Q = eQV_zz/h, where V_zz is the largest principal value in size of the electric field gradient at the nucleus, with the atoms at rest and no spin. η is that tensor's asymmetry, from 0 to 1, and near 1 the sign of C_Q means little. Q is 2.85783 for ²H, −25.58 for ¹⁷O, 772 for ¹¹⁵In, 107 for ⁷¹Ga and 122 for ⁶⁷Zn, in mb (Pyykkö, Mol. Phys. 116, 1328, 2018), the last good to 8%. The cores are frozen, so their polarisation is left out. The atoms described are any H, any hydroxyl's O, the nearest metal to any H on metal and, where electrons are trapped, the nearby metal or pair of metals whose spheres gain most s electrons in r²SCAN. Beside an H, those must also match the metals that hold the electrons in our DFT code. If that leaves no O or no metal, the most changed one is added, which is that within 4 Å whose 1s level the defect moves most, up or down. In, Ga and Zn count as bonded to O within 2.65, 2.35 and 2.5 Å, and to H within 2.45, 2.2 and 2.25, and H to O within 1.3. Against PySCF's r²SCAN with all electrons in 11 small molecules, the gradients at In, Ga and Zn were on average 10 to 12% too small with the usual potentials, and 2 to 4% with semicore ones, which free the next s and p shells. With either they were about 4% too small at O, and 3% too large at H. In four cells of amorphous InGaZnO₄, semicore potentials raised In's by 10%, Ga's by 9% and Zn's by 4%. No value here is corrected for that. In five defects' cells with the usual potentials, a cutoff of 600 eV or four k-points moved an element's in r²SCAN by under 1% on average. No larger cell was tried, and no second code has repeated a film. Against seven measured couplings of Zn, Ga and O in crystalline oxides and hydroxides, r²SCAN's median miss was 20%, which misses our bar of 15%, LAK's 20% and HSE06's 18%. r²SCAN's were 20 to 26% too small at three Ga, 43% at the one Zn, and up to 17% too large at three O. With semicore potentials, which we tried afterwards, its median miss was 18%. We found none at In or H, or in a film. Sites with no such form, which can be most of them, give no value. Two sites that lead to one form count once, and a quantity is over those that have it in all its methods. The methods share their atoms, so they can agree on a difference that is only the sample's scatter."], "members": [{"member": "In:Ga:Zn = 5:0:1, cooled at 30 K/ps", "note": "Over 30 values, with a standard error of about 0.003. In 30, the form is of a sort that usually isn't the lowest at this charge. In 11, the form leaves a lasting rearrangement of the film. In 3, the form lies over another that a wider search found at its site. In 2, the form relaxes to another structure in HSE06.", "r²SCAN": 0.052, "LAK": 0.054, "HSE06": 0.054}, {"member": "In:Ga:Zn = 4:1:1, cooled at 10 K/ps", "note": "Over 28 values, with a standard error of about 0.003. In 28, the form is of a sort that usually isn't the lowest at this charge. In 2, the form relaxes to another structure in HSE06. In 9, the form leaves a lasting rearrangement of the film.", "r²SCAN": 0.056, "LAK": 0.058, "HSE06": 0.058}, {"member": "In:Ga:Zn = 3:2:1, cooled at 10 K/ps", "note": "Over 32 values, with a standard error of about 0.003. In 1, the form lies over another that a wider search found at its site. In 32, the form is of a sort that usually isn't the lowest at this charge. In 9, the form leaves a lasting rearrangement of the film. In 1, the form relaxes to another structure in HSE06.", "r²SCAN": 0.059, "LAK": 0.062, "HSE06": 0.061}, {"member": "In:Ga:Zn = 2:3:1, cooled at 10 K/ps", "note": "Over 32 values, with a standard error of about 0.003. In 32, the form is of a sort that usually isn't the lowest at this charge. In 15, the form leaves a lasting rearrangement of the film. In 2, the form relaxes to another structure in HSE06. In 1, the form lies over another that a wider search found at its site.", "r²SCAN": 0.062, "LAK": 0.064, "HSE06": 0.063}, {"member": "In:Ga:Zn = 1:4:1, cooled at 10 K/ps", "note": "Over 32 values, with a standard error of about 0.004. In 32, the form is of a sort that usually isn't the lowest at this charge. In 11, the form leaves a lasting rearrangement of the film. In 1, the form lies over another that a wider search found at its site.", "r²SCAN": 0.067, "LAK": 0.07, "HSE06": 0.069}, {"member": "In:Ga:Zn = 0:5:1, cooled at 10 K/ps", "note": "Over 32 values, with a standard error of about 0.003. In 32, the form is of a sort that usually isn't the lowest at this charge. In 11, the form leaves a lasting rearrangement of the film.", "r²SCAN": 0.074, "LAK": 0.077, "HSE06": 0.075}], "agreement": {"margin": 0.005, "all methods": {"on_each_member's_sign": {"agree": 6, "disagree": 0}, "on_each_pair's_order": {"disagree": 0, "too_close_to_tell": 5}}, "LAK against r²SCAN": {"on_each_member's_sign": {"agree": 6, "disagree": 0}, "on_each_pair's_order": {"agree": 11, "disagree": 0, "too_close_to_tell": 4}, "mean_difference": 0.0025, "mean_absolute_difference_as_percent_of_the_mean_size": 4.1, "mean_absolute_difference_in_changes_between_members_as_percent_of_their_mean_size": 6.2}, "HSE06 against r²SCAN": {"on_each_member's_sign": {"agree": 6, "disagree": 0}, "on_each_pair's_order": {"disagree": 0, "too_close_to_tell": 5}, "mean_difference": 0.00167, "mean_absolute_difference_as_percent_of_the_mean_size": 2.7, "mean_absolute_difference_in_changes_between_members_as_percent_of_their_mean_size": 5.5}}}, {"quantity": "the mean over a film of the size of ¹¹⁵In's C_Q at a metal with a share of the trapped electrons at charge −1 (with two electrons trapped on metals), in MHz", "methods_and_checks": ["Plane-wave PAW DFT in VASP 6.6.1, with the potentials In_d, Ga_d_GW, Zn, O and H, at 450 eV, in a periodic amorphous cell of about 72 metal atoms, made self-consistent at the one k-point (¼, ¼, ¼). Each run begins with a rough one in PBEsol, which in a charged cell gives a BRMIX warning, as it starts from neutral atoms. Every run is a single point at a structure that r²SCAN relaxed in our DFT code, in a cell that a learned potential had quenched. A defect's structure is a minimum from a search about one site. It needn't be the lowest there, nor its charge the stable one. The cell has one defect for about 100 O, and a uniform background cancels any charge. Its O are matched to the perfect film's by the least movement, which also names any vacant site, and a distance from the defect is from the nearest of that site and its H. r²SCAN and LAK are meta-GGAs, and HSE06 is a screened hybrid. A quadrupole coupling, as NMR sees it, is C_Q = eQV_zz/h, where V_zz is the largest principal value in size of the electric field gradient at the nucleus, with the atoms at rest and no spin. η is that tensor's asymmetry, from 0 to 1, and near 1 the sign of C_Q means little. Q is 2.85783 for ²H, −25.58 for ¹⁷O, 772 for ¹¹⁵In, 107 for ⁷¹Ga and 122 for ⁶⁷Zn, in mb (Pyykkö, Mol. Phys. 116, 1328, 2018), the last good to 8%. The cores are frozen, so their polarisation is left out. The atoms described are any H, any hydroxyl's O, the nearest metal to any H on metal and, where electrons are trapped, the nearby metal or pair of metals whose spheres gain most s electrons in r²SCAN. Beside an H, those must also match the metals that hold the electrons in our DFT code. If that leaves no O or no metal, the most changed one is added, which is that within 4 Å whose 1s level the defect moves most, up or down. In, Ga and Zn count as bonded to O within 2.65, 2.35 and 2.5 Å, and to H within 2.45, 2.2 and 2.25, and H to O within 1.3. Against PySCF's r²SCAN with all electrons in 11 small molecules, the gradients at In, Ga and Zn were on average 10 to 12% too small with the usual potentials, and 2 to 4% with semicore ones, which free the next s and p shells. With either they were about 4% too small at O, and 3% too large at H. In four cells of amorphous InGaZnO₄, semicore potentials raised In's by 10%, Ga's by 9% and Zn's by 4%. No value here is corrected for that. In five defects' cells with the usual potentials, a cutoff of 600 eV or four k-points moved an element's in r²SCAN by under 1% on average. No larger cell was tried, and no second code has repeated a film. Against seven measured couplings of Zn, Ga and O in crystalline oxides and hydroxides, r²SCAN's median miss was 20%, which misses our bar of 15%, LAK's 20% and HSE06's 18%. r²SCAN's were 20 to 26% too small at three Ga, 43% at the one Zn, and up to 17% too large at three O. With semicore potentials, which we tried afterwards, its median miss was 18%. We found none at In or H, or in a film. Sites with no such form, which can be most of them, give no value. Two sites that lead to one form count once, and a quantity is over those that have it in all its methods. The methods share their atoms, so they can agree on a difference that is only the sample's scatter."], "members": [{"member": "In:Ga:Zn = 5:0:1, cooled at 30 K/ps", "note": "Over 44 values, with a standard error of about 14. In 38, the form is shallow in r²SCAN, and may ionise in a larger cell. In 30, the form leaves a lasting rearrangement of the film. In 44, the form is of a sort that in HSE06 is almost never as stable as charge +1, except in Ga-rich films with no In. In 4, the form lies over another that a wider search found at its site. In 7, the form relaxes to another structure in HSE06.", "r²SCAN": 251.0, "LAK": 261.0, "HSE06": 270.0}, {"member": "In:Ga:Zn = 4:1:1, cooled at 10 K/ps", "note": "Over 46 values, with a standard error of about 12. In 18, the form is shallow in r²SCAN, and may ionise in a larger cell. In 46, the form is of a sort that in HSE06 is almost never as stable as charge +1, except in Ga-rich films with no In. In 28, the form leaves a lasting rearrangement of the film. In 7, the form lies over another that a wider search found at its site. In 6, the form relaxes to another structure in HSE06.", "r²SCAN": 260.0, "LAK": 268.0, "HSE06": 276.0}, {"member": "In:Ga:Zn = 3:2:1, cooled at 10 K/ps", "note": "Over 45 values, with a standard error of about 13. In 45, the form is of a sort that in HSE06 is almost never as stable as charge +1, except in Ga-rich films with no In. In 22, the form leaves a lasting rearrangement of the film. In 28, the form is shallow in r²SCAN, and may ionise in a larger cell. In 18, the form lies over another that a wider search found at its site.", "r²SCAN": 251.0, "LAK": 259.0, "HSE06": 267.0}, {"member": "In:Ga:Zn = 2:3:1, cooled at 10 K/ps", "note": "Over 33 values, with a standard error of about 15. In 15, the form is shallow in r²SCAN, and may ionise in a larger cell. In 6, the form lies over another that a wider search found at its site. In 33, the form is of a sort that in HSE06 is almost never as stable as charge +1, except in Ga-rich films with no In. In 12, the form leaves a lasting rearrangement of the film. In 2, the form relaxes to another structure in HSE06.", "r²SCAN": 274.0, "LAK": 284.0, "HSE06": 294.0}, {"member": "In:Ga:Zn = 1:4:1, cooled at 10 K/ps", "note": "Over 33 values, with a standard error of about 15. In 17, the form leaves a lasting rearrangement of the film. In 33, the form is of a sort that in HSE06 is almost never as stable as charge +1, except in Ga-rich films with no In. In 4, the form is shallow in r²SCAN, and may ionise in a larger cell. In 3, the form lies over another that a wider search found at its site. In 1, the form relaxes to another structure in HSE06.", "r²SCAN": 304.0, "LAK": 313.0, "HSE06": 323.0}], "agreement": {"margin": 21.0, "all methods": {"on_each_member's_sign": {"agree": 5, "disagree": 0}, "on_each_pair's_order": {"agree": 6, "disagree": 0, "too_close_to_tell": 4}}, "LAK against r²SCAN": {"on_each_member's_sign": {"agree": 5, "disagree": 0}, "on_each_pair's_order": {"agree": 6, "disagree": 0, "too_close_to_tell": 4}, "mean_difference": 9.0, "mean_absolute_difference_as_percent_of_the_mean_size": 3.4, "mean_absolute_difference_in_changes_between_members_as_percent_of_their_mean_size": 4.7}, "HSE06 against r²SCAN": {"on_each_member's_sign": {"agree": 5, "disagree": 0}, "on_each_pair's_order": {"agree": 6, "disagree": 0, "too_close_to_tell": 4}, "mean_difference": 18.0, "mean_absolute_difference_as_percent_of_the_mean_size": 6.7, "mean_absolute_difference_in_changes_between_members_as_percent_of_their_mean_size": 8.5}}}, {"quantity": "the mean over a film of the size of ¹¹⁵In's C_Q at the most changed metal within 4 Å at charge +1, in MHz", "methods_and_checks": ["Plane-wave PAW DFT in VASP 6.6.1, with the potentials In_d, Ga_d_GW, Zn, O and H, at 450 eV, in a periodic amorphous cell of about 72 metal atoms, made self-consistent at the one k-point (¼, ¼, ¼). Each run begins with a rough one in PBEsol, which in a charged cell gives a BRMIX warning, as it starts from neutral atoms. Every run is a single point at a structure that r²SCAN relaxed in our DFT code, in a cell that a learned potential had quenched. A defect's structure is a minimum from a search about one site. It needn't be the lowest there, nor its charge the stable one. The cell has one defect for about 100 O, and a uniform background cancels any charge. Its O are matched to the perfect film's by the least movement, which also names any vacant site, and a distance from the defect is from the nearest of that site and its H. r²SCAN and LAK are meta-GGAs, and HSE06 is a screened hybrid. A quadrupole coupling, as NMR sees it, is C_Q = eQV_zz/h, where V_zz is the largest principal value in size of the electric field gradient at the nucleus, with the atoms at rest and no spin. η is that tensor's asymmetry, from 0 to 1, and near 1 the sign of C_Q means little. Q is 2.85783 for ²H, −25.58 for ¹⁷O, 772 for ¹¹⁵In, 107 for ⁷¹Ga and 122 for ⁶⁷Zn, in mb (Pyykkö, Mol. Phys. 116, 1328, 2018), the last good to 8%. The cores are frozen, so their polarisation is left out. The atoms described are any H, any hydroxyl's O, the nearest metal to any H on metal and, where electrons are trapped, the nearby metal or pair of metals whose spheres gain most s electrons in r²SCAN. Beside an H, those must also match the metals that hold the electrons in our DFT code. If that leaves no O or no metal, the most changed one is added, which is that within 4 Å whose 1s level the defect moves most, up or down. In, Ga and Zn count as bonded to O within 2.65, 2.35 and 2.5 Å, and to H within 2.45, 2.2 and 2.25, and H to O within 1.3. Against PySCF's r²SCAN with all electrons in 11 small molecules, the gradients at In, Ga and Zn were on average 10 to 12% too small with the usual potentials, and 2 to 4% with semicore ones, which free the next s and p shells. With either they were about 4% too small at O, and 3% too large at H. In four cells of amorphous InGaZnO₄, semicore potentials raised In's by 10%, Ga's by 9% and Zn's by 4%. No value here is corrected for that. In five defects' cells with the usual potentials, a cutoff of 600 eV or four k-points moved an element's in r²SCAN by under 1% on average. No larger cell was tried, and no second code has repeated a film. Against seven measured couplings of Zn, Ga and O in crystalline oxides and hydroxides, r²SCAN's median miss was 20%, which misses our bar of 15%, LAK's 20% and HSE06's 18%. r²SCAN's were 20 to 26% too small at three Ga, 43% at the one Zn, and up to 17% too large at three O. With semicore potentials, which we tried afterwards, its median miss was 18%. We found none at In or H, or in a film. Sites with no such form, which can be most of them, give no value. Two sites that lead to one form count once, and a quantity is over those that have it in all its methods. The methods share their atoms, so they can agree on a difference that is only the sample's scatter."], "members": [{"member": "In:Ga:Zn = 5:0:1, cooled at 30 K/ps", "note": "Over 21 values, with a standard error of about 18. In 1, the form lies over another that a wider search found at its site. In 1, the form leaves a lasting rearrangement of the film.", "r²SCAN": 212.0, "LAK": 210.0, "HSE06": 224.0}, {"member": "In:Ga:Zn = 4:1:1, cooled at 10 K/ps", "note": "Over 22 values, with a standard error of about 15. In 6, the form leaves a lasting rearrangement of the film. In 2, the form relaxes to another structure in HSE06. In 4, the form lies over another that a wider search found at its site.", "r²SCAN": 213.0, "LAK": 211.0, "HSE06": 224.0}, {"member": "In:Ga:Zn = 3:2:1, cooled at 10 K/ps", "note": "Over 12 values, with a standard error of about 28. In 2, the form leaves a lasting rearrangement of the film.", "r²SCAN": 257.0, "LAK": 254.0, "HSE06": 269.0}, {"member": "In:Ga:Zn = 2:3:1, cooled at 10 K/ps", "note": "Over 12 values, with a standard error of about 34. In 3, the form leaves a lasting rearrangement of the film. In 1, the form relaxes to another structure in HSE06. In 1, the form lies over another that a wider search found at its site.", "r²SCAN": 219.0, "LAK": 217.0, "HSE06": 231.0}], "agreement": {"margin": 48.0, "all methods": {"on_each_member's_sign": {"agree": 4, "disagree": 0}, "on_each_pair's_order": {"agree": 0, "disagree": 0, "too_close_to_tell": 6}}, "LAK against r²SCAN": {"on_each_member's_sign": {"agree": 4, "disagree": 0}, "on_each_pair's_order": {"agree": 0, "disagree": 0, "too_close_to_tell": 6}, "mean_difference": -2.25, "mean_absolute_difference_as_percent_of_the_mean_size": 1.0, "mean_absolute_difference_in_changes_between_members_as_percent_of_their_mean_size": null}, "HSE06 against r²SCAN": {"on_each_member's_sign": {"agree": 4, "disagree": 0}, "on_each_pair's_order": {"agree": 0, "disagree": 0, "too_close_to_tell": 6}, "mean_difference": 11.8, "mean_absolute_difference_as_percent_of_the_mean_size": 5.2, "mean_absolute_difference_in_changes_between_members_as_percent_of_their_mean_size": null}}}, {"quantity": "the mean over a film of the size of ¹¹⁵In's C_Q at the nearest metal to an H on metal at charge −1, in MHz", "methods_and_checks": ["Plane-wave PAW DFT in VASP 6.6.1, with the potentials In_d, Ga_d_GW, Zn, O and H, at 450 eV, in a periodic amorphous cell of about 72 metal atoms, made self-consistent at the one k-point (¼, ¼, ¼). Each run begins with a rough one in PBEsol, which in a charged cell gives a BRMIX warning, as it starts from neutral atoms. Every run is a single point at a structure that r²SCAN relaxed in our DFT code, in a cell that a learned potential had quenched. A defect's structure is a minimum from a search about one site. It needn't be the lowest there, nor its charge the stable one. The cell has one defect for about 100 O, and a uniform background cancels any charge. Its O are matched to the perfect film's by the least movement, which also names any vacant site, and a distance from the defect is from the nearest of that site and its H. r²SCAN and LAK are meta-GGAs, and HSE06 is a screened hybrid. A quadrupole coupling, as NMR sees it, is C_Q = eQV_zz/h, where V_zz is the largest principal value in size of the electric field gradient at the nucleus, with the atoms at rest and no spin. η is that tensor's asymmetry, from 0 to 1, and near 1 the sign of C_Q means little. Q is 2.85783 for ²H, −25.58 for ¹⁷O, 772 for ¹¹⁵In, 107 for ⁷¹Ga and 122 for ⁶⁷Zn, in mb (Pyykkö, Mol. Phys. 116, 1328, 2018), the last good to 8%. The cores are frozen, so their polarisation is left out. The atoms described are any H, any hydroxyl's O, the nearest metal to any H on metal and, where electrons are trapped, the nearby metal or pair of metals whose spheres gain most s electrons in r²SCAN. Beside an H, those must also match the metals that hold the electrons in our DFT code. If that leaves no O or no metal, the most changed one is added, which is that within 4 Å whose 1s level the defect moves most, up or down. In, Ga and Zn count as bonded to O within 2.65, 2.35 and 2.5 Å, and to H within 2.45, 2.2 and 2.25, and H to O within 1.3. Against PySCF's r²SCAN with all electrons in 11 small molecules, the gradients at In, Ga and Zn were on average 10 to 12% too small with the usual potentials, and 2 to 4% with semicore ones, which free the next s and p shells. With either they were about 4% too small at O, and 3% too large at H. In four cells of amorphous InGaZnO₄, semicore potentials raised In's by 10%, Ga's by 9% and Zn's by 4%. No value here is corrected for that. In five defects' cells with the usual potentials, a cutoff of 600 eV or four k-points moved an element's in r²SCAN by under 1% on average. No larger cell was tried, and no second code has repeated a film. Against seven measured couplings of Zn, Ga and O in crystalline oxides and hydroxides, r²SCAN's median miss was 20%, which misses our bar of 15%, LAK's 20% and HSE06's 18%. r²SCAN's were 20 to 26% too small at three Ga, 43% at the one Zn, and up to 17% too large at three O. With semicore potentials, which we tried afterwards, its median miss was 18%. We found none at In or H, or in a film. Sites with no such form, which can be most of them, give no value. Two sites that lead to one form count once, and a quantity is over those that have it in all its methods. The methods share their atoms, so they can agree on a difference that is only the sample's scatter."], "members": [{"member": "In:Ga:Zn = 5:0:1, cooled at 30 K/ps", "note": "Over 25 values, with a standard error of about 18. In 25, the form is of a sort that usually isn't the lowest at this charge. In 10, the form leaves a lasting rearrangement of the film. In 3, the form lies over another that a wider search found at its site. In 2, the form relaxes to another structure in HSE06."}, {"member": "In:Ga:Zn = 4:1:1, cooled at 10 K/ps", "note": "Over 15 values, with a standard error of about 17. In 15, the form is of a sort that usually isn't the lowest at this charge. In 2, the form relaxes to another structure in HSE06. In 3, the form leaves a lasting rearrangement of the film.", "r²SCAN": 254.0, "LAK": 253.0, "HSE06": 267.0}, {"member": "In:Ga:Zn = 3:2:1, cooled at 10 K/ps", "note": "Over 16 values, with a standard error of about 25. In 16, the form is of a sort that usually isn't the lowest at this charge. In 1, the form relaxes to another structure in HSE06. In 4, the form leaves a lasting rearrangement of the film."}, {"member": "In:Ga:Zn = 2:3:1, cooled at 10 K/ps", "note": "Over 11 values, with a standard error of about 26. In 11, the form is of a sort that usually isn't the lowest at this charge. In 5, the form leaves a lasting rearrangement of the film. In 2, the form relaxes to another structure in HSE06. In 1, the form lies over another that a wider search found at its site."}, {"member": "In:Ga:Zn = 1:4:1, cooled at 10 K/ps", "note": "Over 6 values, with a standard error of about 28. In 6, the form is of a sort that usually isn't the lowest at this charge. In 3, the form leaves a lasting rearrangement of the film. In 1, the form lies over another that a wider search found at its site.", "r²SCAN": 182.0, "LAK": 181.0, "HSE06": 190.0}]}, {"quantity": "the mean over a film of the size of ¹⁷O's C_Q at a hydroxyl's O at charge +1, in MHz", "methods_and_checks": ["Plane-wave PAW DFT in VASP 6.6.1, with the potentials In_d, Ga_d_GW, Zn, O and H, at 450 eV, in a periodic amorphous cell of about 72 metal atoms, made self-consistent at the one k-point (¼, ¼, ¼). Each run begins with a rough one in PBEsol, which in a charged cell gives a BRMIX warning, as it starts from neutral atoms. Every run is a single point at a structure that r²SCAN relaxed in our DFT code, in a cell that a learned potential had quenched. A defect's structure is a minimum from a search about one site. It needn't be the lowest there, nor its charge the stable one. The cell has one defect for about 100 O, and a uniform background cancels any charge. Its O are matched to the perfect film's by the least movement, which also names any vacant site, and a distance from the defect is from the nearest of that site and its H. r²SCAN and LAK are meta-GGAs, and HSE06 is a screened hybrid. A quadrupole coupling, as NMR sees it, is C_Q = eQV_zz/h, where V_zz is the largest principal value in size of the electric field gradient at the nucleus, with the atoms at rest and no spin. η is that tensor's asymmetry, from 0 to 1, and near 1 the sign of C_Q means little. Q is 2.85783 for ²H, −25.58 for ¹⁷O, 772 for ¹¹⁵In, 107 for ⁷¹Ga and 122 for ⁶⁷Zn, in mb (Pyykkö, Mol. Phys. 116, 1328, 2018), the last good to 8%. The cores are frozen, so their polarisation is left out. The atoms described are any H, any hydroxyl's O, the nearest metal to any H on metal and, where electrons are trapped, the nearby metal or pair of metals whose spheres gain most s electrons in r²SCAN. Beside an H, those must also match the metals that hold the electrons in our DFT code. If that leaves no O or no metal, the most changed one is added, which is that within 4 Å whose 1s level the defect moves most, up or down. In, Ga and Zn count as bonded to O within 2.65, 2.35 and 2.5 Å, and to H within 2.45, 2.2 and 2.25, and H to O within 1.3. Against PySCF's r²SCAN with all electrons in 11 small molecules, the gradients at In, Ga and Zn were on average 10 to 12% too small with the usual potentials, and 2 to 4% with semicore ones, which free the next s and p shells. With either they were about 4% too small at O, and 3% too large at H. In four cells of amorphous InGaZnO₄, semicore potentials raised In's by 10%, Ga's by 9% and Zn's by 4%. No value here is corrected for that. In five defects' cells with the usual potentials, a cutoff of 600 eV or four k-points moved an element's in r²SCAN by under 1% on average. No larger cell was tried, and no second code has repeated a film. Against seven measured couplings of Zn, Ga and O in crystalline oxides and hydroxides, r²SCAN's median miss was 20%, which misses our bar of 15%, LAK's 20% and HSE06's 18%. r²SCAN's were 20 to 26% too small at three Ga, 43% at the one Zn, and up to 17% too large at three O. With semicore potentials, which we tried afterwards, its median miss was 18%. We found none at In or H, or in a film. Sites with no such form, which can be most of them, give no value. Two sites that lead to one form count once, and a quantity is over those that have it in all its methods. The methods share their atoms, so they can agree on a difference that is only the sample's scatter."], "members": [{"member": "In:Ga:Zn = 5:0:1, cooled at 30 K/ps", "note": "Over 28 values, with a standard error of about 0.19. In 3, the form lies over another that a wider search found at its site. In 2, the form leaves a lasting rearrangement of the film.", "r²SCAN": 4.96, "LAK": 5.26, "HSE06": 4.96}, {"member": "In:Ga:Zn = 4:1:1, cooled at 10 K/ps", "note": "Over 30 values, with a standard error of about 0.19. In 8, the form leaves a lasting rearrangement of the film. In 3, the form relaxes to another structure in HSE06. In 6, the form lies over another that a wider search found at its site.", "r²SCAN": 5.0, "LAK": 5.28, "HSE06": 5.0}, {"member": "In:Ga:Zn = 3:2:1, cooled at 10 K/ps", "note": "Over 32 values, with a standard error of about 0.13. In 4, the form leaves a lasting rearrangement of the film. In 1, the form lies over another that a wider search found at its site.", "r²SCAN": 5.46, "LAK": 5.61, "HSE06": 5.52}, {"member": "In:Ga:Zn = 2:3:1, cooled at 10 K/ps", "note": "Over 34 values, with a standard error of about 0.14. In 9, the form leaves a lasting rearrangement of the film. In 4, the form lies over another that a wider search found at its site. In 1, the form relaxes to another structure in HSE06.", "r²SCAN": 5.58, "LAK": 5.75, "HSE06": 5.62}, {"member": "In:Ga:Zn = 1:4:1, cooled at 10 K/ps", "note": "Over 32 values, with a standard error of about 0.20. In 5, the form leaves a lasting rearrangement of the film. In 2, the form lies over another that a wider search found at its site.", "r²SCAN": 5.97, "LAK": 6.03, "HSE06": 6.05}, {"member": "In:Ga:Zn = 0:5:1, cooled at 10 K/ps", "note": "Over 33 values, with a standard error of about 0.18. In 8, the form leaves a lasting rearrangement of the film. In 4, the form lies over another that a wider search found at its site.", "r²SCAN": 6.48, "LAK": 6.43, "HSE06": 6.59}], "agreement": {"margin": 0.29, "all methods": {"on_each_member's_sign": {"agree": 6, "disagree": 0}, "on_each_pair's_order": {"agree": 12, "disagree": 0, "too_close_to_tell": 3}}, "LAK against r²SCAN": {"on_each_member's_sign": {"agree": 6, "disagree": 0}, "on_each_pair's_order": {"agree": 12, "disagree": 0, "too_close_to_tell": 3}, "mean_difference": 0.152, "mean_absolute_difference_as_percent_of_the_mean_size": 3.0, "mean_absolute_difference_in_changes_between_members_as_percent_of_their_mean_size": 22.9}, "HSE06 against r²SCAN": {"on_each_member's_sign": {"agree": 6, "disagree": 0}, "on_each_pair's_order": {"agree": 13, "disagree": 0, "too_close_to_tell": 2}, "mean_difference": 0.0483, "mean_absolute_difference_as_percent_of_the_mean_size": 0.9, "mean_absolute_difference_in_changes_between_members_as_percent_of_their_mean_size": 7.6}}}, {"quantity": "the mean over a film of the size of ¹⁷O's C_Q at a hydroxyl's O at charge −1 (with two electrons trapped on metals), in MHz", "methods_and_checks": ["Plane-wave PAW DFT in VASP 6.6.1, with the potentials In_d, Ga_d_GW, Zn, O and H, at 450 eV, in a periodic amorphous cell of about 72 metal atoms, made self-consistent at the one k-point (¼, ¼, ¼). Each run begins with a rough one in PBEsol, which in a charged cell gives a BRMIX warning, as it starts from neutral atoms. Every run is a single point at a structure that r²SCAN relaxed in our DFT code, in a cell that a learned potential had quenched. A defect's structure is a minimum from a search about one site. It needn't be the lowest there, nor its charge the stable one. The cell has one defect for about 100 O, and a uniform background cancels any charge. Its O are matched to the perfect film's by the least movement, which also names any vacant site, and a distance from the defect is from the nearest of that site and its H. r²SCAN and LAK are meta-GGAs, and HSE06 is a screened hybrid. A quadrupole coupling, as NMR sees it, is C_Q = eQV_zz/h, where V_zz is the largest principal value in size of the electric field gradient at the nucleus, with the atoms at rest and no spin. η is that tensor's asymmetry, from 0 to 1, and near 1 the sign of C_Q means little. Q is 2.85783 for ²H, −25.58 for ¹⁷O, 772 for ¹¹⁵In, 107 for ⁷¹Ga and 122 for ⁶⁷Zn, in mb (Pyykkö, Mol. Phys. 116, 1328, 2018), the last good to 8%. The cores are frozen, so their polarisation is left out. The atoms described are any H, any hydroxyl's O, the nearest metal to any H on metal and, where electrons are trapped, the nearby metal or pair of metals whose spheres gain most s electrons in r²SCAN. Beside an H, those must also match the metals that hold the electrons in our DFT code. If that leaves no O or no metal, the most changed one is added, which is that within 4 Å whose 1s level the defect moves most, up or down. In, Ga and Zn count as bonded to O within 2.65, 2.35 and 2.5 Å, and to H within 2.45, 2.2 and 2.25, and H to O within 1.3. Against PySCF's r²SCAN with all electrons in 11 small molecules, the gradients at In, Ga and Zn were on average 10 to 12% too small with the usual potentials, and 2 to 4% with semicore ones, which free the next s and p shells. With either they were about 4% too small at O, and 3% too large at H. In four cells of amorphous InGaZnO₄, semicore potentials raised In's by 10%, Ga's by 9% and Zn's by 4%. No value here is corrected for that. In five defects' cells with the usual potentials, a cutoff of 600 eV or four k-points moved an element's in r²SCAN by under 1% on average. No larger cell was tried, and no second code has repeated a film. Against seven measured couplings of Zn, Ga and O in crystalline oxides and hydroxides, r²SCAN's median miss was 20%, which misses our bar of 15%, LAK's 20% and HSE06's 18%. r²SCAN's were 20 to 26% too small at three Ga, 43% at the one Zn, and up to 17% too large at three O. With semicore potentials, which we tried afterwards, its median miss was 18%. We found none at In or H, or in a film. Sites with no such form, which can be most of them, give no value. Two sites that lead to one form count once, and a quantity is over those that have it in all its methods. The methods share their atoms, so they can agree on a difference that is only the sample's scatter."], "members": [{"member": "In:Ga:Zn = 5:0:1, cooled at 30 K/ps", "note": "Over 29 values, with a standard error of about 0.25. In 25, the form is shallow in r²SCAN, and may ionise in a larger cell. In 21, the form leaves a lasting rearrangement of the film. In 29, the form is of a sort that in HSE06 is almost never as stable as charge +1, except in Ga-rich films with no In. In 3, the form lies over another that a wider search found at its site. In 4, the form relaxes to another structure in HSE06.", "r²SCAN": 4.91, "LAK": 5.13, "HSE06": 4.94}, {"member": "In:Ga:Zn = 4:1:1, cooled at 10 K/ps", "note": "Over 30 values, with a standard error of about 0.22. In 15, the form is shallow in r²SCAN, and may ionise in a larger cell. In 30, the form is of a sort that in HSE06 is almost never as stable as charge +1, except in Ga-rich films with no In. In 16, the form leaves a lasting rearrangement of the film. In 4, the form lies over another that a wider search found at its site. In 3, the form relaxes to another structure in HSE06.", "r²SCAN": 5.49, "LAK": 5.73, "HSE06": 5.51}, {"member": "In:Ga:Zn = 3:2:1, cooled at 10 K/ps", "note": "Over 32 values, with a standard error of about 0.18. In 32, the form is of a sort that in HSE06 is almost never as stable as charge +1, except in Ga-rich films with no In. In 13, the form leaves a lasting rearrangement of the film. In 21, the form is shallow in r²SCAN, and may ionise in a larger cell. In 13, the form lies over another that a wider search found at its site. In 1, the form relaxes to another structure in HSE06.", "r²SCAN": 5.5, "LAK": 5.72, "HSE06": 5.54}, {"member": "In:Ga:Zn = 2:3:1, cooled at 10 K/ps", "note": "Over 34 values, with a standard error of about 0.16. In 14, the form is shallow in r²SCAN, and may ionise in a larger cell. In 7, the form lies over another that a wider search found at its site. In 34, the form is of a sort that in HSE06 is almost never as stable as charge +1, except in Ga-rich films with no In. In 14, the form leaves a lasting rearrangement of the film. In 2, the form relaxes to another structure in HSE06.", "r²SCAN": 5.53, "LAK": 5.69, "HSE06": 5.6}, {"member": "In:Ga:Zn = 1:4:1, cooled at 10 K/ps", "note": "Over 34 values, with a standard error of about 0.21. In 18, the form leaves a lasting rearrangement of the film. In 34, the form is of a sort that in HSE06 is almost never as stable as charge +1, except in Ga-rich films with no In. In 6, the form is shallow in r²SCAN, and may ionise in a larger cell. In 5, the form lies over another that a wider search found at its site. In 1, the form relaxes to another structure in HSE06.", "r²SCAN": 5.75, "LAK": 5.89, "HSE06": 5.81}, {"member": "In:Ga:Zn = 0:5:1, cooled at 10 K/ps", "note": "Over 36 values, with a standard error of about 0.19. In 20, the form leaves a lasting rearrangement of the film. In 36, the form is of a sort that in HSE06 is almost never as stable as charge +1, except in Ga-rich films with no In. In 5, the form lies over another that a wider search found at its site. In 1, the form is shallow in r²SCAN, and may ionise in a larger cell. In 1, the form relaxes to another structure in HSE06.", "r²SCAN": 6.31, "LAK": 6.39, "HSE06": 6.38}], "agreement": {"margin": 0.35, "all methods": {"on_each_member's_sign": {"agree": 6, "disagree": 0}, "on_each_pair's_order": {"agree": 9, "disagree": 0, "too_close_to_tell": 6}}, "LAK against r²SCAN": {"on_each_member's_sign": {"agree": 6, "disagree": 0}, "on_each_pair's_order": {"agree": 9, "disagree": 0, "too_close_to_tell": 6}, "mean_difference": 0.177, "mean_absolute_difference_as_percent_of_the_mean_size": 3.2, "mean_absolute_difference_in_changes_between_members_as_percent_of_their_mean_size": 14.1}, "HSE06 against r²SCAN": {"on_each_member's_sign": {"agree": 6, "disagree": 0}, "on_each_pair's_order": {"agree": 9, "disagree": 0, "too_close_to_tell": 6}, "mean_difference": 0.0483, "mean_absolute_difference_as_percent_of_the_mean_size": 0.9, "mean_absolute_difference_in_changes_between_members_as_percent_of_their_mean_size": 5.0}}}, {"quantity": "the mean over a film of the size of ¹⁷O's C_Q at the most changed O within 4 Å at charge −1, in MHz", "methods_and_checks": ["Plane-wave PAW DFT in VASP 6.6.1, with the potentials In_d, Ga_d_GW, Zn, O and H, at 450 eV, in a periodic amorphous cell of about 72 metal atoms, made self-consistent at the one k-point (¼, ¼, ¼). Each run begins with a rough one in PBEsol, which in a charged cell gives a BRMIX warning, as it starts from neutral atoms. Every run is a single point at a structure that r²SCAN relaxed in our DFT code, in a cell that a learned potential had quenched. A defect's structure is a minimum from a search about one site. It needn't be the lowest there, nor its charge the stable one. The cell has one defect for about 100 O, and a uniform background cancels any charge. Its O are matched to the perfect film's by the least movement, which also names any vacant site, and a distance from the defect is from the nearest of that site and its H. r²SCAN and LAK are meta-GGAs, and HSE06 is a screened hybrid. A quadrupole coupling, as NMR sees it, is C_Q = eQV_zz/h, where V_zz is the largest principal value in size of the electric field gradient at the nucleus, with the atoms at rest and no spin. η is that tensor's asymmetry, from 0 to 1, and near 1 the sign of C_Q means little. Q is 2.85783 for ²H, −25.58 for ¹⁷O, 772 for ¹¹⁵In, 107 for ⁷¹Ga and 122 for ⁶⁷Zn, in mb (Pyykkö, Mol. Phys. 116, 1328, 2018), the last good to 8%. The cores are frozen, so their polarisation is left out. The atoms described are any H, any hydroxyl's O, the nearest metal to any H on metal and, where electrons are trapped, the nearby metal or pair of metals whose spheres gain most s electrons in r²SCAN. Beside an H, those must also match the metals that hold the electrons in our DFT code. If that leaves no O or no metal, the most changed one is added, which is that within 4 Å whose 1s level the defect moves most, up or down. In, Ga and Zn count as bonded to O within 2.65, 2.35 and 2.5 Å, and to H within 2.45, 2.2 and 2.25, and H to O within 1.3. Against PySCF's r²SCAN with all electrons in 11 small molecules, the gradients at In, Ga and Zn were on average 10 to 12% too small with the usual potentials, and 2 to 4% with semicore ones, which free the next s and p shells. With either they were about 4% too small at O, and 3% too large at H. In four cells of amorphous InGaZnO₄, semicore potentials raised In's by 10%, Ga's by 9% and Zn's by 4%. No value here is corrected for that. In five defects' cells with the usual potentials, a cutoff of 600 eV or four k-points moved an element's in r²SCAN by under 1% on average. No larger cell was tried, and no second code has repeated a film. Against seven measured couplings of Zn, Ga and O in crystalline oxides and hydroxides, r²SCAN's median miss was 20%, which misses our bar of 15%, LAK's 20% and HSE06's 18%. r²SCAN's were 20 to 26% too small at three Ga, 43% at the one Zn, and up to 17% too large at three O. With semicore potentials, which we tried afterwards, its median miss was 18%. We found none at In or H, or in a film. Sites with no such form, which can be most of them, give no value. Two sites that lead to one form count once, and a quantity is over those that have it in all its methods. The methods share their atoms, so they can agree on a difference that is only the sample's scatter."], "members": [{"member": "In:Ga:Zn = 5:0:1, cooled at 30 K/ps", "note": "Over 30 values, with a standard error of about 0.23. In 30, the form is of a sort that usually isn't the lowest at this charge. In 11, the form leaves a lasting rearrangement of the film. In 3, the form lies over another that a wider search found at its site. In 2, the form relaxes to another structure in HSE06."}, {"member": "In:Ga:Zn = 4:1:1, cooled at 10 K/ps", "note": "Over 28 values, with a standard error of about 0.29. In 28, the form is of a sort that usually isn't the lowest at this charge. In 2, the form relaxes to another structure in HSE06. In 9, the form leaves a lasting rearrangement of the film."}, {"member": "In:Ga:Zn = 3:2:1, cooled at 10 K/ps", "note": "Over 32 values, with a standard error of about 0.26. In 1, the form lies over another that a wider search found at its site. In 32, the form is of a sort that usually isn't the lowest at this charge. In 9, the form leaves a lasting rearrangement of the film. In 1, the form relaxes to another structure in HSE06."}, {"member": "In:Ga:Zn = 2:3:1, cooled at 10 K/ps", "note": "Over 32 values, with a standard error of about 0.22. In 32, the form is of a sort that usually isn't the lowest at this charge. In 15, the form leaves a lasting rearrangement of the film. In 2, the form relaxes to another structure in HSE06. In 1, the form lies over another that a wider search found at its site.", "r²SCAN": 4.42, "LAK": 4.16, "HSE06": 4.59}, {"member": "In:Ga:Zn = 1:4:1, cooled at 10 K/ps", "note": "Over 32 values, with a standard error of about 0.21. In 32, the form is of a sort that usually isn't the lowest at this charge. In 11, the form leaves a lasting rearrangement of the film. In 1, the form lies over another that a wider search found at its site.", "r²SCAN": 4.48, "LAK": 4.21, "HSE06": 4.64}, {"member": "In:Ga:Zn = 0:5:1, cooled at 10 K/ps", "note": "Over 32 values, with a standard error of about 0.20. In 32, the form is of a sort that usually isn't the lowest at this charge. In 11, the form leaves a lasting rearrangement of the film.", "r²SCAN": 4.86, "LAK": 4.58, "HSE06": 5.02}]}, {"quantity": "the mean over a film of the size of ⁶⁷Zn's C_Q at the most changed metal within 4 Å at charge +1, in MHz", "methods_and_checks": ["Plane-wave PAW DFT in VASP 6.6.1, with the potentials In_d, Ga_d_GW, Zn, O and H, at 450 eV, in a periodic amorphous cell of about 72 metal atoms, made self-consistent at the one k-point (¼, ¼, ¼). Each run begins with a rough one in PBEsol, which in a charged cell gives a BRMIX warning, as it starts from neutral atoms. Every run is a single point at a structure that r²SCAN relaxed in our DFT code, in a cell that a learned potential had quenched. A defect's structure is a minimum from a search about one site. It needn't be the lowest there, nor its charge the stable one. The cell has one defect for about 100 O, and a uniform background cancels any charge. Its O are matched to the perfect film's by the least movement, which also names any vacant site, and a distance from the defect is from the nearest of that site and its H. r²SCAN and LAK are meta-GGAs, and HSE06 is a screened hybrid. A quadrupole coupling, as NMR sees it, is C_Q = eQV_zz/h, where V_zz is the largest principal value in size of the electric field gradient at the nucleus, with the atoms at rest and no spin. η is that tensor's asymmetry, from 0 to 1, and near 1 the sign of C_Q means little. Q is 2.85783 for ²H, −25.58 for ¹⁷O, 772 for ¹¹⁵In, 107 for ⁷¹Ga and 122 for ⁶⁷Zn, in mb (Pyykkö, Mol. Phys. 116, 1328, 2018), the last good to 8%. The cores are frozen, so their polarisation is left out. The atoms described are any H, any hydroxyl's O, the nearest metal to any H on metal and, where electrons are trapped, the nearby metal or pair of metals whose spheres gain most s electrons in r²SCAN. Beside an H, those must also match the metals that hold the electrons in our DFT code. If that leaves no O or no metal, the most changed one is added, which is that within 4 Å whose 1s level the defect moves most, up or down. In, Ga and Zn count as bonded to O within 2.65, 2.35 and 2.5 Å, and to H within 2.45, 2.2 and 2.25, and H to O within 1.3. Against PySCF's r²SCAN with all electrons in 11 small molecules, the gradients at In, Ga and Zn were on average 10 to 12% too small with the usual potentials, and 2 to 4% with semicore ones, which free the next s and p shells. With either they were about 4% too small at O, and 3% too large at H. In four cells of amorphous InGaZnO₄, semicore potentials raised In's by 10%, Ga's by 9% and Zn's by 4%. No value here is corrected for that. In five defects' cells with the usual potentials, a cutoff of 600 eV or four k-points moved an element's in r²SCAN by under 1% on average. No larger cell was tried, and no second code has repeated a film. Against seven measured couplings of Zn, Ga and O in crystalline oxides and hydroxides, r²SCAN's median miss was 20%, which misses our bar of 15%, LAK's 20% and HSE06's 18%. r²SCAN's were 20 to 26% too small at three Ga, 43% at the one Zn, and up to 17% too large at three O. With semicore potentials, which we tried afterwards, its median miss was 18%. We found none at In or H, or in a film. Sites with no such form, which can be most of them, give no value. Two sites that lead to one form count once, and a quantity is over those that have it in all its methods. The methods share their atoms, so they can agree on a difference that is only the sample's scatter."], "members": [{"member": "In:Ga:Zn = 5:0:1, cooled at 30 K/ps", "note": "Over 7 values, with a standard error of about 5.7. In 2, the form lies over another that a wider search found at its site. In 1, the form leaves a lasting rearrangement of the film.", "r²SCAN": 26.4, "LAK": 26.8, "HSE06": 27.2}, {"member": "In:Ga:Zn = 4:1:1, cooled at 10 K/ps", "note": "Over 4 values, with a standard error of about 3.2. In 1, the form leaves a lasting rearrangement of the film. In 2, the form lies over another that a wider search found at its site.", "r²SCAN": 23.4, "LAK": 23.7, "HSE06": 24.5}, {"member": "In:Ga:Zn = 3:2:1, cooled at 10 K/ps", "note": "Over 4 values, with a standard error of about 10.0. In 1, the form leaves a lasting rearrangement of the film.", "r²SCAN": 33.6, "LAK": 34.1, "HSE06": 34.1}, {"member": "In:Ga:Zn = 1:4:1, cooled at 10 K/ps", "note": "Over 5 values, with a standard error of about 6.4. In 2, the form leaves a lasting rearrangement of the film.", "r²SCAN": 24.7, "LAK": 25.1, "HSE06": 25.2}, {"member": "In:Ga:Zn = 0:5:1, cooled at 10 K/ps", "note": "Over 11 values, with a standard error of about 3.8. In 4, the form leaves a lasting rearrangement of the film.", "r²SCAN": 26.6, "LAK": 27.0, "HSE06": 27.1}], "agreement": {"margin": 14.2, "all methods": {"on_each_member's_sign": {"agree": 5, "disagree": 0}, "on_each_pair's_order": {"agree": 0, "disagree": 0}}, "LAK against r²SCAN": {"on_each_member's_sign": {"agree": 5, "disagree": 0}, "on_each_pair's_order": {"agree": 0, "disagree": 0}, "mean_difference": 0.4, "mean_absolute_difference_as_percent_of_the_mean_size": 1.5, "mean_absolute_difference_in_changes_between_members_as_percent_of_their_mean_size": null}, "HSE06 against r²SCAN": {"on_each_member's_sign": {"agree": 5, "disagree": 0}, "on_each_pair's_order": {"agree": 0, "disagree": 0}, "mean_difference": 0.68, "mean_absolute_difference_as_percent_of_the_mean_size": 2.5, "mean_absolute_difference_in_changes_between_members_as_percent_of_their_mean_size": null}}}, {"quantity": "the mean over a film of the size of ⁶⁷Zn's C_Q at the nearest metal to an H on metal at charge −1, in MHz", "methods_and_checks": ["Plane-wave PAW DFT in VASP 6.6.1, with the potentials In_d, Ga_d_GW, Zn, O and H, at 450 eV, in a periodic amorphous cell of about 72 metal atoms, made self-consistent at the one k-point (¼, ¼, ¼). Each run begins with a rough one in PBEsol, which in a charged cell gives a BRMIX warning, as it starts from neutral atoms. Every run is a single point at a structure that r²SCAN relaxed in our DFT code, in a cell that a learned potential had quenched. A defect's structure is a minimum from a search about one site. It needn't be the lowest there, nor its charge the stable one. The cell has one defect for about 100 O, and a uniform background cancels any charge. Its O are matched to the perfect film's by the least movement, which also names any vacant site, and a distance from the defect is from the nearest of that site and its H. r²SCAN and LAK are meta-GGAs, and HSE06 is a screened hybrid. A quadrupole coupling, as NMR sees it, is C_Q = eQV_zz/h, where V_zz is the largest principal value in size of the electric field gradient at the nucleus, with the atoms at rest and no spin. η is that tensor's asymmetry, from 0 to 1, and near 1 the sign of C_Q means little. Q is 2.85783 for ²H, −25.58 for ¹⁷O, 772 for ¹¹⁵In, 107 for ⁷¹Ga and 122 for ⁶⁷Zn, in mb (Pyykkö, Mol. Phys. 116, 1328, 2018), the last good to 8%. The cores are frozen, so their polarisation is left out. The atoms described are any H, any hydroxyl's O, the nearest metal to any H on metal and, where electrons are trapped, the nearby metal or pair of metals whose spheres gain most s electrons in r²SCAN. Beside an H, those must also match the metals that hold the electrons in our DFT code. If that leaves no O or no metal, the most changed one is added, which is that within 4 Å whose 1s level the defect moves most, up or down. In, Ga and Zn count as bonded to O within 2.65, 2.35 and 2.5 Å, and to H within 2.45, 2.2 and 2.25, and H to O within 1.3. Against PySCF's r²SCAN with all electrons in 11 small molecules, the gradients at In, Ga and Zn were on average 10 to 12% too small with the usual potentials, and 2 to 4% with semicore ones, which free the next s and p shells. With either they were about 4% too small at O, and 3% too large at H. In four cells of amorphous InGaZnO₄, semicore potentials raised In's by 10%, Ga's by 9% and Zn's by 4%. No value here is corrected for that. In five defects' cells with the usual potentials, a cutoff of 600 eV or four k-points moved an element's in r²SCAN by under 1% on average. No larger cell was tried, and no second code has repeated a film. Against seven measured couplings of Zn, Ga and O in crystalline oxides and hydroxides, r²SCAN's median miss was 20%, which misses our bar of 15%, LAK's 20% and HSE06's 18%. r²SCAN's were 20 to 26% too small at three Ga, 43% at the one Zn, and up to 17% too large at three O. With semicore potentials, which we tried afterwards, its median miss was 18%. We found none at In or H, or in a film. Sites with no such form, which can be most of them, give no value. Two sites that lead to one form count once, and a quantity is over those that have it in all its methods. The methods share their atoms, so they can agree on a difference that is only the sample's scatter."], "members": [{"member": "In:Ga:Zn = 5:0:1, cooled at 30 K/ps", "note": "Over 5 values, with a standard error of about 1.4. In 5, the form is of a sort that usually isn't the lowest at this charge. In 1, the form leaves a lasting rearrangement of the film."}, {"member": "In:Ga:Zn = 4:1:1, cooled at 10 K/ps", "note": "Over 10 values, with a standard error of about 2.3. In 10, the form is of a sort that usually isn't the lowest at this charge. In 4, the form leaves a lasting rearrangement of the film."}, {"member": "In:Ga:Zn = 3:2:1, cooled at 10 K/ps", "note": "Over 7 values, with a standard error of about 3.0. In 1, the form lies over another that a wider search found at its site. In 7, the form is of a sort that usually isn't the lowest at this charge. In 2, the form leaves a lasting rearrangement of the film."}, {"member": "In:Ga:Zn = 2:3:1, cooled at 10 K/ps", "note": "Over 6 values, with a standard error of about 5.2. In 6, the form is of a sort that usually isn't the lowest at this charge. In 2, the form leaves a lasting rearrangement of the film.", "r²SCAN": 22.1, "LAK": 22.4, "HSE06": 22.9}, {"member": "In:Ga:Zn = 1:4:1, cooled at 10 K/ps", "note": "Over 5 values, with a standard error of about 2.6. In 5, the form is of a sort that usually isn't the lowest at this charge. In 1, the form leaves a lasting rearrangement of the film."}, {"member": "In:Ga:Zn = 0:5:1, cooled at 10 K/ps", "note": "Over 6 values, with a standard error of about 2.3. In 1, the form leaves a lasting rearrangement of the film. In 6, the form is of a sort that usually isn't the lowest at this charge.", "r²SCAN": 17.8, "LAK": 18.1, "HSE06": 18.0}]}, {"quantity": "the mean over a film of the size of ⁶⁷Zn's C_Q at a metal with a share of the trapped electrons at charge −1 (with two electrons trapped on metals), in MHz", "methods_and_checks": ["Plane-wave PAW DFT in VASP 6.6.1, with the potentials In_d, Ga_d_GW, Zn, O and H, at 450 eV, in a periodic amorphous cell of about 72 metal atoms, made self-consistent at the one k-point (¼, ¼, ¼). Each run begins with a rough one in PBEsol, which in a charged cell gives a BRMIX warning, as it starts from neutral atoms. Every run is a single point at a structure that r²SCAN relaxed in our DFT code, in a cell that a learned potential had quenched. A defect's structure is a minimum from a search about one site. It needn't be the lowest there, nor its charge the stable one. The cell has one defect for about 100 O, and a uniform background cancels any charge. Its O are matched to the perfect film's by the least movement, which also names any vacant site, and a distance from the defect is from the nearest of that site and its H. r²SCAN and LAK are meta-GGAs, and HSE06 is a screened hybrid. A quadrupole coupling, as NMR sees it, is C_Q = eQV_zz/h, where V_zz is the largest principal value in size of the electric field gradient at the nucleus, with the atoms at rest and no spin. η is that tensor's asymmetry, from 0 to 1, and near 1 the sign of C_Q means little. Q is 2.85783 for ²H, −25.58 for ¹⁷O, 772 for ¹¹⁵In, 107 for ⁷¹Ga and 122 for ⁶⁷Zn, in mb (Pyykkö, Mol. Phys. 116, 1328, 2018), the last good to 8%. The cores are frozen, so their polarisation is left out. The atoms described are any H, any hydroxyl's O, the nearest metal to any H on metal and, where electrons are trapped, the nearby metal or pair of metals whose spheres gain most s electrons in r²SCAN. Beside an H, those must also match the metals that hold the electrons in our DFT code. If that leaves no O or no metal, the most changed one is added, which is that within 4 Å whose 1s level the defect moves most, up or down. In, Ga and Zn count as bonded to O within 2.65, 2.35 and 2.5 Å, and to H within 2.45, 2.2 and 2.25, and H to O within 1.3. Against PySCF's r²SCAN with all electrons in 11 small molecules, the gradients at In, Ga and Zn were on average 10 to 12% too small with the usual potentials, and 2 to 4% with semicore ones, which free the next s and p shells. With either they were about 4% too small at O, and 3% too large at H. In four cells of amorphous InGaZnO₄, semicore potentials raised In's by 10%, Ga's by 9% and Zn's by 4%. No value here is corrected for that. In five defects' cells with the usual potentials, a cutoff of 600 eV or four k-points moved an element's in r²SCAN by under 1% on average. No larger cell was tried, and no second code has repeated a film. Against seven measured couplings of Zn, Ga and O in crystalline oxides and hydroxides, r²SCAN's median miss was 20%, which misses our bar of 15%, LAK's 20% and HSE06's 18%. r²SCAN's were 20 to 26% too small at three Ga, 43% at the one Zn, and up to 17% too large at three O. With semicore potentials, which we tried afterwards, its median miss was 18%. We found none at In or H, or in a film. Sites with no such form, which can be most of them, give no value. Two sites that lead to one form count once, and a quantity is over those that have it in all its methods. The methods share their atoms, so they can agree on a difference that is only the sample's scatter."], "members": [{"member": "In:Ga:Zn = 4:1:1, cooled at 10 K/ps", "note": "Over 4 values, with a standard error of about 7.7. In 4, the form is shallow in r²SCAN, and may ionise in a larger cell. In 4, the form is of a sort that in HSE06 is almost never as stable as charge +1, except in Ga-rich films with no In. In 1, the form leaves a lasting rearrangement of the film.", "r²SCAN": 29.9, "LAK": 30.5, "HSE06": 30.6}, {"member": "In:Ga:Zn = 2:3:1, cooled at 10 K/ps", "note": "Over 4 values, with a standard error of about 3.1. In 2, the form is shallow in r²SCAN, and may ionise in a larger cell. In 4, the form is of a sort that in HSE06 is almost never as stable as charge +1, except in Ga-rich films with no In. In 2, the form leaves a lasting rearrangement of the film. In 1, the form lies over another that a wider search found at its site."}, {"member": "In:Ga:Zn = 1:4:1, cooled at 10 K/ps", "note": "Over 6 values, with a standard error of about 2.9. In 2, the form is shallow in r²SCAN, and may ionise in a larger cell. In 2, the form lies over another that a wider search found at its site. In 6, the form is of a sort that in HSE06 is almost never as stable as charge +1, except in Ga-rich films with no In. In 3, the form leaves a lasting rearrangement of the film.", "r²SCAN": 17.8, "LAK": 18.7, "HSE06": 19.0}, {"member": "In:Ga:Zn = 0:5:1, cooled at 10 K/ps", "note": "Over 9 values, with a standard error of about 2.1. In 9, the form is of a sort that in HSE06 is almost never as stable as charge +1, except in Ga-rich films with no In. In 1, the form is shallow in r²SCAN, and may ionise in a larger cell. In 7, the form leaves a lasting rearrangement of the film. In 1, the form lies over another that a wider search found at its site.", "r²SCAN": 23.0, "LAK": 23.6, "HSE06": 23.9}]}, {"quantity": "the mean over a film of the size of ⁷¹Ga's C_Q at the most changed metal within 4 Å at charge +1, in MHz", "methods_and_checks": ["Plane-wave PAW DFT in VASP 6.6.1, with the potentials In_d, Ga_d_GW, Zn, O and H, at 450 eV, in a periodic amorphous cell of about 72 metal atoms, made self-consistent at the one k-point (¼, ¼, ¼). Each run begins with a rough one in PBEsol, which in a charged cell gives a BRMIX warning, as it starts from neutral atoms. Every run is a single point at a structure that r²SCAN relaxed in our DFT code, in a cell that a learned potential had quenched. A defect's structure is a minimum from a search about one site. It needn't be the lowest there, nor its charge the stable one. The cell has one defect for about 100 O, and a uniform background cancels any charge. Its O are matched to the perfect film's by the least movement, which also names any vacant site, and a distance from the defect is from the nearest of that site and its H. r²SCAN and LAK are meta-GGAs, and HSE06 is a screened hybrid. A quadrupole coupling, as NMR sees it, is C_Q = eQV_zz/h, where V_zz is the largest principal value in size of the electric field gradient at the nucleus, with the atoms at rest and no spin. η is that tensor's asymmetry, from 0 to 1, and near 1 the sign of C_Q means little. Q is 2.85783 for ²H, −25.58 for ¹⁷O, 772 for ¹¹⁵In, 107 for ⁷¹Ga and 122 for ⁶⁷Zn, in mb (Pyykkö, Mol. Phys. 116, 1328, 2018), the last good to 8%. The cores are frozen, so their polarisation is left out. The atoms described are any H, any hydroxyl's O, the nearest metal to any H on metal and, where electrons are trapped, the nearby metal or pair of metals whose spheres gain most s electrons in r²SCAN. Beside an H, those must also match the metals that hold the electrons in our DFT code. If that leaves no O or no metal, the most changed one is added, which is that within 4 Å whose 1s level the defect moves most, up or down. In, Ga and Zn count as bonded to O within 2.65, 2.35 and 2.5 Å, and to H within 2.45, 2.2 and 2.25, and H to O within 1.3. Against PySCF's r²SCAN with all electrons in 11 small molecules, the gradients at In, Ga and Zn were on average 10 to 12% too small with the usual potentials, and 2 to 4% with semicore ones, which free the next s and p shells. With either they were about 4% too small at O, and 3% too large at H. In four cells of amorphous InGaZnO₄, semicore potentials raised In's by 10%, Ga's by 9% and Zn's by 4%. No value here is corrected for that. In five defects' cells with the usual potentials, a cutoff of 600 eV or four k-points moved an element's in r²SCAN by under 1% on average. No larger cell was tried, and no second code has repeated a film. Against seven measured couplings of Zn, Ga and O in crystalline oxides and hydroxides, r²SCAN's median miss was 20%, which misses our bar of 15%, LAK's 20% and HSE06's 18%. r²SCAN's were 20 to 26% too small at three Ga, 43% at the one Zn, and up to 17% too large at three O. With semicore potentials, which we tried afterwards, its median miss was 18%. We found none at In or H, or in a film. Sites with no such form, which can be most of them, give no value. Two sites that lead to one form count once, and a quantity is over those that have it in all its methods. The methods share their atoms, so they can agree on a difference that is only the sample's scatter."], "members": [{"member": "In:Ga:Zn = 4:1:1, cooled at 10 K/ps", "note": "Over 4 values, with a standard error of about 2.2. In 1, the form leaves a lasting rearrangement of the film. In 1, the form relaxes to another structure in HSE06.", "r²SCAN": 22.3, "LAK": 22.4, "HSE06": 23.1}, {"member": "In:Ga:Zn = 3:2:1, cooled at 10 K/ps", "note": "Over 16 values, with a standard error of about 1.3. In 1, the form leaves a lasting rearrangement of the film. In 1, the form lies over another that a wider search found at its site.", "r²SCAN": 19.2, "LAK": 19.3, "HSE06": 20.0}, {"member": "In:Ga:Zn = 2:3:1, cooled at 10 K/ps", "note": "Over 20 values, with a standard error of about 1.5. In 3, the form lies over another that a wider search found at its site. In 5, the form leaves a lasting rearrangement of the film.", "r²SCAN": 17.8, "LAK": 17.9, "HSE06": 18.5}, {"member": "In:Ga:Zn = 1:4:1, cooled at 10 K/ps", "note": "Over 24 values, with a standard error of about 1.3. In 3, the form leaves a lasting rearrangement of the film. In 2, the form lies over another that a wider search found at its site.", "r²SCAN": 19.3, "LAK": 19.4, "HSE06": 20.0}, {"member": "In:Ga:Zn = 0:5:1, cooled at 10 K/ps", "note": "Over 22 values, with a standard error of about 1.4. In 4, the form leaves a lasting rearrangement of the film. In 4, the form lies over another that a wider search found at its site.", "r²SCAN": 19.9, "LAK": 20.0, "HSE06": 20.6}], "agreement": {"margin": 3.1, "all methods": {"on_each_member's_sign": {"agree": 5, "disagree": 0}, "on_each_pair's_order": {"agree": 1, "disagree": 0, "too_close_to_tell": 9}}, "LAK against r²SCAN": {"on_each_member's_sign": {"agree": 5, "disagree": 0}, "on_each_pair's_order": {"agree": 1, "disagree": 0, "too_close_to_tell": 9}, "mean_difference": 0.1, "mean_absolute_difference_as_percent_of_the_mean_size": 0.5, "mean_absolute_difference_in_changes_between_members_as_percent_of_their_mean_size": null}, "HSE06 against r²SCAN": {"on_each_member's_sign": {"agree": 5, "disagree": 0}, "on_each_pair's_order": {"agree": 1, "disagree": 0, "too_close_to_tell": 9}, "mean_difference": 0.74, "mean_absolute_difference_as_percent_of_the_mean_size": 3.8, "mean_absolute_difference_in_changes_between_members_as_percent_of_their_mean_size": null}}}, {"quantity": "the mean over a film of the size of ⁷¹Ga's C_Q at a metal with a share of the trapped electrons at charge −1 (with two electrons trapped on metals), in MHz", "methods_and_checks": ["Plane-wave PAW DFT in VASP 6.6.1, with the potentials In_d, Ga_d_GW, Zn, O and H, at 450 eV, in a periodic amorphous cell of about 72 metal atoms, made self-consistent at the one k-point (¼, ¼, ¼). Each run begins with a rough one in PBEsol, which in a charged cell gives a BRMIX warning, as it starts from neutral atoms. Every run is a single point at a structure that r²SCAN relaxed in our DFT code, in a cell that a learned potential had quenched. A defect's structure is a minimum from a search about one site. It needn't be the lowest there, nor its charge the stable one. The cell has one defect for about 100 O, and a uniform background cancels any charge. Its O are matched to the perfect film's by the least movement, which also names any vacant site, and a distance from the defect is from the nearest of that site and its H. r²SCAN and LAK are meta-GGAs, and HSE06 is a screened hybrid. A quadrupole coupling, as NMR sees it, is C_Q = eQV_zz/h, where V_zz is the largest principal value in size of the electric field gradient at the nucleus, with the atoms at rest and no spin. η is that tensor's asymmetry, from 0 to 1, and near 1 the sign of C_Q means little. Q is 2.85783 for ²H, −25.58 for ¹⁷O, 772 for ¹¹⁵In, 107 for ⁷¹Ga and 122 for ⁶⁷Zn, in mb (Pyykkö, Mol. Phys. 116, 1328, 2018), the last good to 8%. The cores are frozen, so their polarisation is left out. The atoms described are any H, any hydroxyl's O, the nearest metal to any H on metal and, where electrons are trapped, the nearby metal or pair of metals whose spheres gain most s electrons in r²SCAN. Beside an H, those must also match the metals that hold the electrons in our DFT code. If that leaves no O or no metal, the most changed one is added, which is that within 4 Å whose 1s level the defect moves most, up or down. In, Ga and Zn count as bonded to O within 2.65, 2.35 and 2.5 Å, and to H within 2.45, 2.2 and 2.25, and H to O within 1.3. Against PySCF's r²SCAN with all electrons in 11 small molecules, the gradients at In, Ga and Zn were on average 10 to 12% too small with the usual potentials, and 2 to 4% with semicore ones, which free the next s and p shells. With either they were about 4% too small at O, and 3% too large at H. In four cells of amorphous InGaZnO₄, semicore potentials raised In's by 10%, Ga's by 9% and Zn's by 4%. No value here is corrected for that. In five defects' cells with the usual potentials, a cutoff of 600 eV or four k-points moved an element's in r²SCAN by under 1% on average. No larger cell was tried, and no second code has repeated a film. Against seven measured couplings of Zn, Ga and O in crystalline oxides and hydroxides, r²SCAN's median miss was 20%, which misses our bar of 15%, LAK's 20% and HSE06's 18%. r²SCAN's were 20 to 26% too small at three Ga, 43% at the one Zn, and up to 17% too large at three O. With semicore potentials, which we tried afterwards, its median miss was 18%. We found none at In or H, or in a film. Sites with no such form, which can be most of them, give no value. Two sites that lead to one form count once, and a quantity is over those that have it in all its methods. The methods share their atoms, so they can agree on a difference that is only the sample's scatter."], "members": [{"member": "In:Ga:Zn = 3:2:1, cooled at 10 K/ps", "note": "Over 5 values, with a standard error of about 2.8. In 4, the form is shallow in r²SCAN, and may ionise in a larger cell. In 3, the form lies over another that a wider search found at its site. In 5, the form is of a sort that in HSE06 is almost never as stable as charge +1, except in Ga-rich films with no In. In 1, the form relaxes to another structure in HSE06. In 2, the form leaves a lasting rearrangement of the film.", "r²SCAN": 18.5, "LAK": 19.3, "HSE06": 19.4}, {"member": "In:Ga:Zn = 2:3:1, cooled at 10 K/ps", "note": "Over 20 values, with a standard error of about 1.6. In 4, the form is shallow in r²SCAN, and may ionise in a larger cell. In 5, the form lies over another that a wider search found at its site. In 20, the form is of a sort that in HSE06 is almost never as stable as charge +1, except in Ga-rich films with no In. In 11, the form leaves a lasting rearrangement of the film. In 2, the form relaxes to another structure in HSE06.", "r²SCAN": 22.8, "LAK": 24.0, "HSE06": 23.8}, {"member": "In:Ga:Zn = 1:4:1, cooled at 10 K/ps", "note": "Over 17 values, with a standard error of about 1.8. In 11, the form leaves a lasting rearrangement of the film. In 17, the form is of a sort that in HSE06 is almost never as stable as charge +1, except in Ga-rich films with no In. In 2, the form is shallow in r²SCAN, and may ionise in a larger cell. In 4, the form lies over another that a wider search found at its site.", "r²SCAN": 22.5, "LAK": 23.5, "HSE06": 23.4}, {"member": "In:Ga:Zn = 0:5:1, cooled at 10 K/ps", "note": "Over 57 values, with a standard error of about 0.8. In 31, the form leaves a lasting rearrangement of the film. In 57, the form is of a sort that in HSE06 is almost never as stable as charge +1, except in Ga-rich films with no In. In 9, the form lies over another that a wider search found at its site. In 1, the form is shallow in r²SCAN, and may ionise in a larger cell. In 2, the form relaxes to another structure in HSE06.", "r²SCAN": 27.1, "LAK": 28.4, "HSE06": 28.3}], "agreement": {"all methods": {"on_each_member's_sign": {"agree": 4, "disagree": 0}, "on_each_pair's_order": {"agree": 5, "disagree": 0, "too_close_to_tell": 1}}, "LAK against r²SCAN": {"on_each_member's_sign": {"agree": 4, "disagree": 0}, "on_each_pair's_order": {"agree": 5, "disagree": 0, "too_close_to_tell": 1}, "mean_difference": 1.07, "mean_absolute_difference_as_percent_of_the_mean_size": 4.7, "mean_absolute_difference_in_changes_between_members_as_percent_of_their_mean_size": 6.5}, "HSE06 against r²SCAN": {"on_each_member's_sign": {"agree": 4, "disagree": 0}, "on_each_pair's_order": {"agree": 5, "disagree": 0, "too_close_to_tell": 1}, "mean_difference": 1.0, "mean_absolute_difference_as_percent_of_the_mean_size": 4.4, "mean_absolute_difference_in_changes_between_members_as_percent_of_their_mean_size": 3.8}}}, {"quantity": "the mean over a film of the size of ⁷¹Ga's C_Q at the nearest metal to an H on metal at charge −1, in MHz", "methods_and_checks": ["Plane-wave PAW DFT in VASP 6.6.1, with the potentials In_d, Ga_d_GW, Zn, O and H, at 450 eV, in a periodic amorphous cell of about 72 metal atoms, made self-consistent at the one k-point (¼, ¼, ¼). Each run begins with a rough one in PBEsol, which in a charged cell gives a BRMIX warning, as it starts from neutral atoms. Every run is a single point at a structure that r²SCAN relaxed in our DFT code, in a cell that a learned potential had quenched. A defect's structure is a minimum from a search about one site. It needn't be the lowest there, nor its charge the stable one. The cell has one defect for about 100 O, and a uniform background cancels any charge. Its O are matched to the perfect film's by the least movement, which also names any vacant site, and a distance from the defect is from the nearest of that site and its H. r²SCAN and LAK are meta-GGAs, and HSE06 is a screened hybrid. A quadrupole coupling, as NMR sees it, is C_Q = eQV_zz/h, where V_zz is the largest principal value in size of the electric field gradient at the nucleus, with the atoms at rest and no spin. η is that tensor's asymmetry, from 0 to 1, and near 1 the sign of C_Q means little. Q is 2.85783 for ²H, −25.58 for ¹⁷O, 772 for ¹¹⁵In, 107 for ⁷¹Ga and 122 for ⁶⁷Zn, in mb (Pyykkö, Mol. Phys. 116, 1328, 2018), the last good to 8%. The cores are frozen, so their polarisation is left out. The atoms described are any H, any hydroxyl's O, the nearest metal to any H on metal and, where electrons are trapped, the nearby metal or pair of metals whose spheres gain most s electrons in r²SCAN. Beside an H, those must also match the metals that hold the electrons in our DFT code. If that leaves no O or no metal, the most changed one is added, which is that within 4 Å whose 1s level the defect moves most, up or down. In, Ga and Zn count as bonded to O within 2.65, 2.35 and 2.5 Å, and to H within 2.45, 2.2 and 2.25, and H to O within 1.3. Against PySCF's r²SCAN with all electrons in 11 small molecules, the gradients at In, Ga and Zn were on average 10 to 12% too small with the usual potentials, and 2 to 4% with semicore ones, which free the next s and p shells. With either they were about 4% too small at O, and 3% too large at H. In four cells of amorphous InGaZnO₄, semicore potentials raised In's by 10%, Ga's by 9% and Zn's by 4%. No value here is corrected for that. In five defects' cells with the usual potentials, a cutoff of 600 eV or four k-points moved an element's in r²SCAN by under 1% on average. No larger cell was tried, and no second code has repeated a film. Against seven measured couplings of Zn, Ga and O in crystalline oxides and hydroxides, r²SCAN's median miss was 20%, which misses our bar of 15%, LAK's 20% and HSE06's 18%. r²SCAN's were 20 to 26% too small at three Ga, 43% at the one Zn, and up to 17% too large at three O. With semicore potentials, which we tried afterwards, its median miss was 18%. We found none at In or H, or in a film. Sites with no such form, which can be most of them, give no value. Two sites that lead to one form count once, and a quantity is over those that have it in all its methods. The methods share their atoms, so they can agree on a difference that is only the sample's scatter."], "members": [{"member": "In:Ga:Zn = 3:2:1, cooled at 10 K/ps", "note": "Over 9 values, with a standard error of about 2.0. In 3, the form leaves a lasting rearrangement of the film. In 9, the form is of a sort that usually isn't the lowest at this charge."}, {"member": "In:Ga:Zn = 2:3:1, cooled at 10 K/ps", "note": "Over 15 values, with a standard error of about 2.1. In 8, the form leaves a lasting rearrangement of the film. In 15, the form is of a sort that usually isn't the lowest at this charge."}, {"member": "In:Ga:Zn = 1:4:1, cooled at 10 K/ps", "note": "Over 21 values, with a standard error of about 1.4. In 7, the form leaves a lasting rearrangement of the film. In 21, the form is of a sort that usually isn't the lowest at this charge.", "r²SCAN": 19.2, "LAK": 19.4, "HSE06": 19.7}, {"member": "In:Ga:Zn = 0:5:1, cooled at 10 K/ps", "note": "Over 26 values, with a standard error of about 1.5. In 26, the form is of a sort that usually isn't the lowest at this charge. In 10, the form leaves a lasting rearrangement of the film.", "r²SCAN": 22.3, "LAK": 22.3, "HSE06": 22.8}]}]}